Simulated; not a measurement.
{"formula": "Ba3SrO4", "space_group": "Cmmm", "property": "point defect", "of": {"defect": "La on Sr's site"}, "method": {"name": "r²SCAN supercell at one k-point, searched from several starting structures in PBEsol, corrected for its size, and set against HSE06's band edges", "program": "VASP 6.6.1, with our DFT code for the band edges and the permittivity, and pydefect 0.10.1 for the correction"}, "notes": ["Charges from +2 to −1 were calculated, in a supercell of 48 atoms whose images lie 10.2 Å apart. There, at one mean-value k-point, away from Γ, VASP relaxed twelve defect structures with PBEsol, and then, with r²SCAN, the best at each charge that the defect held. A relaxation stops, often at its first step in the second functional, once it is predicted to gain under 4 meV more in the first or 8 meV in the second, and that gain is counted. One that runs out of steps may have up to 50 meV left. The size correction (after Kumagai and Oba) uses a static permittivity of 49 to 64 by axis.", "The remaining notes are on the crystal's structure and ground state.", "The gap in r²SCAN is typically 20 to 30% too narrow, by our tests."], "caution": "Some of these results are doubtful; see the notes after them.", "values": {"host_band_gap_eV": 3.4, "stable_charges": [1, 0], "further_charges_may_be_stable": true, "transition_levels": [{"charges": "+1/0", "above_valence_band_eV": 3.4, "below_conduction_band_eV": 0.0, "kind": "shallow donor"}], "formation_energy_with_fermi_level_at_valence_band_top_eV": {"+2": -3.15, "+1": -3.37, "0": 0.03}, "formation_energy_with_fermi_level_in_mid_gap_eV": -1.67, "growth_for_these_energies": {"favours_the_defect": "most", "chemical_potentials_from_elements_at_0_K_eV": {"La": -1.06, "Sr": -0.49}, "in_equilibrium_with": ["the phases into which the crystal would decompose, in its place", "solid BaO from the Materials Project", "solid SrO from the Materials Project", "solid Ba₂O from our own calculations", "solid BaLa₂O₄ from the Materials Project"]}}, "structure": {"cell": {"a": 7.719, "b": 10.903, "c": 3.853}, "sites": [["Ba", "2a", 0, 0, 0], ["Ba", "4f", 0.25, 0.25, 0.5], ["Sr", "2b", 0.5, 0, 0], ["O", "4h", 0.2595, 0, 0.5], ["O", "4i", 0, 0.2559, 0]], "relaxed_in": "r²SCAN", "starting_structure": "a calculated one from the Alexandria database"}, "ground_state": {"method": "r²SCAN", "program": "our DFT code", "energy_above_hull_meV_per_atom": 24, "magnetic_order": "none"}, "notes_on_the_results": {"notes": ["Aligned by the mean electrostatic potential, HSE06's valence-band top lies 0.73 eV below r²SCAN's, and its conduction-band bottom 0.31 eV above r²SCAN's, whose gap is 2.36 eV with the supercell's settings. Unless it is said below, a deep level stays put while those edges move, so its depth changes by that edge's shift.", "The level (+1/0) is shallow: no deeper state of its electron was found by a search that began in PBEsol, and a hydrogen-like model with a calculated band mass of 0.5 free-electron masses binds it by under 0.01 eV.", "At a charge of +1, it has 6 O at 2.48 to 2.55 Å, where Sr had 6 O at 2.67 Å.", "These energies put the crystal 24 meV per atom above its competing phases of other formulas, which is within the functional's error, so it is taken as level with them, which narrows the chemical potentials' range or fixes them.", "Where La has a partly filled d or f shell, its levels are less sure, since r²SCAN misplaces such a shell. At a charge of −1 the extra electrons spread widely from each of the search's usual starting structures that settled in PBEsol, whose conduction band lies too low. So four distorted starting structures were relaxed again at a k-point where that band lies 0.61 eV higher. None gave a settled structure with those electrons localised in the gap. A DX centre isn't ruled out.", "O₂ is taken as no richer than at 1000 K and 1 bar, and all else is at 0 K. With the Fermi level less than 3.37 eV above the valence-band top its energy is below zero, so it would form until it had pushed the Fermi level back.", "At a charge of +2, where it isn't stable, the last carriers may be the band's own, which only so small a cell holds near the defect. Only the nearest neighbours are listed, so longer bonds may be left out. HSE06 often makes so wide a gap too narrow, by a few tenths of an eV or, in the widest, by over 2 eV, so levels may lie further from one edge or both than is given, and one just inside the true gap may be missed. The edges' error also passes into the formation energies of charged states, and of those with a shallow or localised carrier."], "on_the_method": {"known_error": "Twenty donors' levels were 0.15 eV from measured ones on average, but the seven deeper than 0.1 eV were 0.4 off and the worst 1.4; formation energies were 0.5 eV off for Schottky and Frenkel pairs, nearly all in halides, and a like calculation of neutral oxygen vacancies was 0.8 eV off."}}, "run_times": {"this_property": ["Our DFT code, r²SCAN single point (8 atoms, 54 k-points): 5 s on 4 vCPUs (AMD EPYC).", "Our DFT code, HSE06 single point with band energies (8 atoms, 54 k-points, bands at 1 k-point): 27 s on 16 vCPUs (AMD EPYC).", "Our DFT code, r²SCAN single point with band energies (8 atoms, 128 k-points, bands at 4 k-points): 7 s on 4 vCPUs (AMD EPYC).", "Our DFT code, r²SCAN DFPT Γ-point phonons, permittivity and Born charges with their ground state (8 atoms, 96 k-points, further k-points of its own for the field's response): 20 s on 16 vCPUs (AMD EPYC).", "pydefect, finite-size charge corrections, 12 runs: 2 s each on 4 vCPUs (AMD EPYC), summing to 24 s.", "Its runs, timed or not, include those on the perfect crystal, and any on an element, but not those behind its hull of competing phases."]}}